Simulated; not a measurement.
{"formula": "PbY2Br2", "space_group": "R-3m", "property": "relaxed structure and formation energy", "method": {"name": "r²SCAN+rVV10", "program": "our DFT code", "known_error": "On layered crystals in our tests, it missed measured formation enthalpies by 0.08 eV per atom and volumes by 1.9% on average. Its competing phases and elements may have used any of our builds. Put on one zero, their energies agreed within 0.13 meV per atom in nine of ten, but about one magnetic run in fifty ended in another state."}, "notes": ["A learned potential took the relaxation's first steps, and DFT finished it. No distortion of lower symmetry was looked for, except any that an order of spins or orbitals brings, so the crystal may be unstable against one.", "The hull is built from a list of measured and predicted phases of these elements, in the same method. Most of those were relaxed by a learned potential and then loosely by DFT, which in a few left the potential's cell as it was.", "In our tests the cohesive energies of 22 transition metals missed by 0.4 eV per atom on average, and a compound carries its elements' errors in proportion.", "Without spin–orbit coupling, which lowers free atoms of Tl, Pb, Bi and Po, the cohesive energy is too high.", "The formation energy is relative to fcc Pb, hcp Y (ferromagnetic in r²SCAN+rVV10, unlike the real metal; the moments lower that metal by about 40 meV per Y atom) and solid Br₂.", "Our list of phases has no other structure of this formula, so none was compared.", "Without spin–orbit coupling, the gap in r²SCAN+rVV10 of a compound of Pb, Bi or Po can be far wider than the real one, as it is in PbTe and Bi₂Te₃.", "With spin–orbit coupling a gap in r²SCAN+rVV10 is usually too narrow, so it needn't be nearer the real one than the gap without."], "caution": "Some of these results are doubtful; see the notes after them.", "values": {"formation_energy_eV_per_atom": -1.476, "energy_above_hull_meV_per_atom": 22, "cohesive_energy_eV_per_atom": 4.43, "band_gap_eV": 0.14, "gap_is_direct": false, "least_direct_gap_eV": 0.74, "density_g_per_cm3": 5.77, "volume_Å3_per_atom": 31.34, "magnetic_order": "none", "formation_energy_with_spin_orbit_eV_per_atom": -1.493, "band_gap_with_spin_orbit_eV": 0.0, "states_at_fermi_level_with_spin_orbit_per_eV_per_atom": 0.09, "dimensions_of_bonding": 2, "is_polar": false, "nearest_neighbours_Å": {"Y–Br": 2.98, "Pb–Y": 3.03}, "neighbours": {"Pb": "6 Y at 3.03 Å [octahedron]", "Y": "3 Br at 2.98 Å and 3 Pb at 3.03 Å", "Br": "3 Y at 2.98 Å"}, "lowest_mixture_of_other_formulas": [{"formula": "YBr3", "space_group": "C2/m", "share_of_atoms": 0.533, "formation_energy_eV_per_atom": -2.13, "structure_is_from": "the Materials Project"}, {"formula": "Y4Pb3", "space_group": "I-43d", "share_of_atoms": 0.467, "formation_energy_eV_per_atom": -0.776, "structure_is_by_analogy": true}], "energy_above_that_mixture_meV_per_atom": 22}, "structure": {"cell": {"a": 4.289, "c": 29.513}, "sites": [["Pb", "3a", 0, 0, 0], ["Y", "6c", 0, 0, 0.3925], ["Br", "6c", 0, 0, 0.2179]], "relaxed_in": "r²SCAN+rVV10", "before_relaxation": {"source": "a calculated one from the Alexandria database", "space_group": "R-3m", "cell": {"a": 4.312, "c": 31.644}, "sites": [["Pb", "3a", 0, 0, 0], ["Y", "6c", 0, 0, 0.3896], ["Br", "6c", 0, 0, 0.2243]]}}, "notes_on_the_results": {"notes": ["The values with spin–orbit coupling rest on a further run, with no atom moved. All the others leave it out. In our tests on six compounds, our DFT code and VASP differed by 0.01 eV per atom on average in the coupling's effect on the formation energy. The states at the Fermi level that it has with the coupling are averaged over about 0.1 eV. The states at the Fermi level with the coupling are only rough, and may be far too few, since their tetrahedra aren't corrected for the bands' curvature.", "With a gap as narrow as this crystal's, r²SCAN+rVV10 can put the wrong valley lowest, as it does in Ge.", "Through its 3 Br, Y shares corners with 6 Y (Y–Br–Y 92°). That count leaves out Pb.", "The strongest bonds, judged by their lengths, form layers, and the shortest contact between those is Br–Br at 3.91 Å.", "No moments survive from a start with parallel spins.", "The band gap is indirect, from Γ to the zone-boundary point k = (0, 0.5, 1). The least direct gap lies at the zone-boundary point k = (0, 0.5, 1). Here k is in the reciprocal axes of the conventional cell.", "With spin–orbit coupling it has no gap, as the valence and conduction bands overlap by at least 0.14 eV."]}, "run_times": {"relaxation_and_ground_state": ["The learned potential PET-MAD, first guess at the structure, which DFT may not use (5 atoms): 12 s on 4 vCPUs (AMD EPYC).", "Our DFT code, r²SCAN+rVV10 single point, 5 runs (5 atoms): from 4 s (64 k-points, spin-polarised) to 12 s (392 k-points) on 4 vCPUs, summing to 36 s.", "Our DFT code, r²SCAN+rVV10 relaxation (5 atoms, 121 k-points, 6 steps): 10 s on 4 vCPUs (Intel Xeon).", "Our DFT code, r²SCAN+rVV10 relaxation (5 atoms, 338 k-points, 4 steps): 11 s on 16 vCPUs (Intel Xeon).", "Our DFT code, r²SCAN+rVV10 single point with band energies, 2 runs (5 atoms, 196 k-points): 9 s (bands at 8 k-points) and 12 s (bands at 89 k-points) on 4 vCPUs (Intel Xeon).", "Our DFT code, r²SCAN+rVV10+SOC single point with band energies (5 atoms, 100 k-points, bands at 8 k-points): 12 s on 4 vCPUs (Intel Xeon).", "Our DFT code, r²SCAN+rVV10+SOC single point with density of states (5 atoms, 121 k-points, 968-point k-mesh for the density of states): 16 s on 16 vCPUs (Intel Xeon).", "Together these used 13 vCPU-minutes."]}}